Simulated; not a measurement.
{"material": "amorphous Si₆₉Zr₁₆Al₁₅ oxide", "nominal_atomic_percent": {"Al": 5.13, "O": 65.81, "Si": 23.59, "Zr": 5.47}, "how_its_cells_were_made": "The learned potential PET-MAD-S 1.6 cooled 6 melts of about 100 atoms (starting temperature 4000 to 4500 K) at 87 to 98 K/ps, with its pressure corrected to DFT's, to 45% of their starting temperature, and then to 300 K in a few ps. VASP, in r²SCAN+rVV10 without spin, then relaxed each glass's atoms and volume at 0 K. Springs kept the hot anions from pairing. So fast a quench leaves more disorder than a real glass has, and the composition may really crystallise or unmix.", "cell": "Number 2 of 6. One cell's values scatter about the glass's.", "atoms_in_the_cell": {"Al": 4, "O": 66, "Si": 24, "Zr": 6}, "structure": {"method": "A learned potential's quench, last relaxed in r²SCAN+rVV10 by our DFT code.", "cubic_cell_side_angstrom": 11.251, "positions_angstrom": {"Al": [[5.65, 3.38, 3.1], [9.71, 3.75, 10.27], [1.26, 5.16, 3.59], [0.35, 2.1, 8.12]], "O": [[5.01, 7.73, 9.69], [10.44, 5.15, 7.13], [0.64, 0.07, 0.02], [10.87, 4.98, 10.96], [4.76, 0.44, 0.89], [9.62, 1.49, 4.32], [7.09, 9.98, 5.28], [3.35, 5.78, 8.81], [4.86, 4.42, 4.28], [5.8, 9.24, 7.24], [5.44, 1.73, 3.09], [8.89, 6.34, 1.21], [3.73, 10.93, 3.22], [1.55, 9.8, 6.75], [3.16, 5.15, 6.19], [6.45, 2.38, 0.3], [3.08, 1.77, 4.64], [1.39, 0.75, 8.19], [6.78, 10.23, 10.01], [1.91, 1.18, 2.22], [5.36, 7.78, 4.86], [10.22, 7.45, 6.43], [8.81, 10.44, 3.34], [9.52, 10.6, 10.1], [0.38, 8.74, 4.6], [1.32, 3.66, 4.5], [1.34, 3.24, 7.14], [10.84, 8.75, 0.17], [10.61, 2.65, 9.36], [0.63, 9.71, 9.22], [3.9, 2.8, 11.11], [9.58, 7.0, 3.97], [10.62, 0.64, 2.1], [2.13, 4.65, 0.63], [6.97, 7.03, 6.68], [4.52, 5.46, 11.04], [2.74, 5.91, 3.17], [4.38, 2.43, 7.33], [0.45, 2.67, 0.76], [5.27, 6.54, 2.65], [8.43, 8.21, 9.97], [0.06, 4.89, 2.29], [4.11, 7.41, 7.03], [6.01, 0.33, 7.48], [6.66, 2.76, 8.65], [4.99, 1.04, 9.62], [8.99, 3.32, 0.59], [8.11, 1.36, 2.1], [8.2, 9.91, 7.87], [1.34, 11.11, 4.41], [4.38, 4.19, 1.97], [0.52, 6.07, 4.85], [7.3, 5.92, 4.15], [3.21, 10.14, 8.79], [1.44, 6.8, 7.33], [5.95, 5.34, 8.85], [8.16, 0.7, 6.37], [10.46, 2.0, 6.66], [9.42, 4.41, 4.69], [10.71, 6.93, 9.05], [10.48, 10.73, 5.9], [6.24, 10.53, 2.77], [7.3, 8.31, 3.19], [7.66, 4.45, 6.99], [7.25, 3.8, 2.42], [8.4, 4.63, 9.52]], "Si": [[9.29, 0.68, 2.95], [11.12, 6.58, 7.59], [0.62, 1.14, 1.24], [5.05, 0.29, 2.5], [7.35, 9.84, 3.69], [10.84, 7.39, 4.87], [11.03, 10.11, 10.54], [3.69, 4.28, 0.46], [7.72, 2.68, 1.27], [1.71, 10.44, 8.26], [7.21, 10.65, 6.79], [9.64, 0.86, 5.84], [6.31, 7.16, 3.72], [5.58, 7.82, 6.47], [8.25, 9.75, 9.51], [2.98, 6.27, 7.31], [4.22, 5.42, 3.15], [0.65, 10.1, 5.45], [2.5, 0.65, 3.65], [0.56, 4.28, 0.82], [7.17, 4.31, 8.54], [5.06, 1.65, 11.12], [5.52, 1.71, 8.19], [4.75, 6.13, 9.58]], "Zr": [[9.83, 7.15, 10.83], [8.94, 5.35, 2.81], [5.09, 9.63, 9.11], [11.03, 3.8, 5.73], [3.04, 3.17, 6.05], [8.44, 5.89, 5.99]]}}, "density": {"method": "The volume that VASP's r²SCAN+rVV10 gave after the learned potential's quench.", "known_error": "It was 4% from the measured density (root mean square) in 45 oxide glasses and dense films.", "g_per_cm3": 2.78}, "thermal_conductivity": {"method": "Calculated by the harmonic theory of Allen and Feldman, in r²SCAN+rVV10 without spin, by our plane-wave PAW DFT code. That relaxed the cell's atoms again at its volume, to 0.003 eV/Å, and found its force constants by perturbation theory, at 500 eV and Γ. They were interpolated to 4×4×4 wavevectors, with the long-ranged forces of the Born charges. A mode's diffusivity sums its couplings to the others by the heat flux, and we gave that sum's delta function a Gaussian's standard deviation of 1.4 meV, which is four spacings of the lower half of the modes. The modes have Bose–Einstein statistics, and the structure is frozen at every temperature. Anharmonicity, the long free paths of sound waves, any electrons' heat and a film's interfaces are left out.", "known_error": "It usually reads low, and it failed its check on films. For about 55 bulk oxide glasses at room temperature, it gave a median 0.8 of the measured value, and 0.65 to 1.1 for eight in ten. About a quarter of those were measured as diffusivities, which we multiplied by our own heat capacities. For 19 oxide and nitride films the median was 0.8 too, but that range was 0.5 to 1.6, and it predicted the changes between one laboratory's films no better than assuming none. In–Zn and In–Ga–Zn oxides read 0.45 to 0.75, and no oxide of Hf or Zr could be checked. Other temperatures are nearly unchecked, and the cold values can be much lower still, as Si₃N₄'s was at 100 K.", "cautions": ["Some of these results are doubtful; see the notes after them."], "at_300_k_w_per_m_k": 0.854, "along_x_y_and_z_at_300_k_w_per_m_k": [0.944, 0.764, 0.855], "by_temperature_w_per_m_k": {"100 K": 0.426, "150 K": 0.593, "200 K": 0.709, "250 K": 0.792, "300 K": 0.854, "400 K": 0.939, "500 K": 0.993, "600 K": 1.03}, "notes_on_the_results": {"cautions": ["In this cell, some interpolated modes away from Γ are imaginary, and are left out."]}}, "dielectric_response": {"method": "Perturbation theory in r²SCAN+rVV10 by our DFT code, on a shifted 2×2×2 mesh, with the ions' part from the harmonic modes at Γ. One soft mode can dominate that part in a cell.", "known_error": "These weren't themselves checked against measurements. In 356 oxide cells both constants were a median 2% above those of a method in VASP, whose static constant erred by about 25% against measured oxides. That one was 1.6 to 1.8 times too high for five of nine films with much La or Zr, and only 0.4 to 0.6 of the four highest measured constants, those of Nb₂O₅, SrTa₂O₆, LaLuO₃ and a bismuth borate.", "electronic_dielectric_constant": 2.54, "static_dielectric_constant": 6.43, "mean_born_charges_e": {"Al": 2.62, "O": -1.79, "Si": 3.37, "Zr": 4.47}}, "run_times": ["r²SCAN+rVV10 relaxation, perturbation theory with a field and Allen–Feldman sums in our DFT code (100 atoms): 542 s on 16 vCPUs (AMD EPYC)."]}